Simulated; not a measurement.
{"formula": "MnRuIr2", "space_group": "I4/mmm", "property": "magnetic ground state among collinear orders", "method": {"name": "r²SCAN", "program": "dft", "known_error": "On metals of V to Ni other than oxides and halides in our tests, it told rightly whether a magnet has a net moment or is an antiferromagnet in 82 of 96, made strong magnets' net moments 14% too large on average, and gave moments to 13 of 22 that have no magnetic order. Its competing phases and elements may have used any of our builds. Put on one zero, their energies agreed within 0.13 meV per atom in nine of ten, but about one magnetic run in fifty ended in another state."}, "notes": ["The moments are spins alone, and a site's is that within a sphere whose radius is about 0.4 of its atom's shortest bond.", "The values with spin–orbit coupling rest on a further run, with no atom moved and the spins started along c. All the others leave it out.", "Plain r²SCAN's moments in the antiferromagnetic metals that we tested were about right where the measured ones are large, but 1 to 2 μB too high where those are about 2 μB or less. Plain r²SCAN also gives moments, small or large, to many metals that have no magnetic order."], "caution": "Some of these results are doubtful; see the notes after them.", "values": {"magnetic_order": "antiferromagnetic", "kind_of_order_is_decided_in_this_method": true, "net_moment_μB_per_formula_unit": 0.0, "site_moments_μB": {"Mn": [3.49, -3.49], "Ru": [0.53, -0.53]}, "with_spin_orbit": {"sizes_of_spin_moments_μB": {"Mn": 3.48, "Ru": 0.5}}, "without_it_on_the_same_k_points": {"sizes_of_spin_moments_μB": {"Mn": 3.5, "Ru": 0.51}}, "list_of_orders": [{"order": "the ground state's order (spins opposed in none of the Mn–Mn pairs at 3.80 Å and all at 4.66 Å)", "energy_meV_per_magnetic_atom": -188}, {"order": "spins opposed in half of the Mn–Mn pairs at 3.80 Å and 3/4 at 4.66 Å", "energy_meV_per_magnetic_atom": -118}, {"order": "spins opposed in all of the Mn–Mn pairs at 3.80 Å and half at 4.66 Å", "energy_meV_per_magnetic_atom": -83}, {"order": "spins opposed in half of the Mn–Mn pairs at 3.80 Å and half at 4.66 Å", "energy_meV_per_magnetic_atom": -30}, {"order": "parallel spins", "energy_meV_per_magnetic_atom": 0}]}, "structure": {"cell": {"a": 3.804, "c": 7.614}, "sites": [["Mn", "2a", 0, 0, 0], ["Ru", "2b", 0, 0, 0.5], ["Ir", "4d", 0, 0.5, 0.25]], "relaxed_in": "r²SCAN", "starting_structure": "a calculated one from the Alexandria database"}, "ground_state": {"method": "r²SCAN", "program": "dft", "energy_above_hull_meV_per_atom": 58}, "notes_on_the_results": {"notes": ["By their coarse meshes of k-points, the list's energies can be several meV off.", "Spins are parallel out to 3.80 Å, and opposed in all of the Mn–Mn pairs at 4.66 Å and in none at 5.38 Å. The spins form alternating (001) layers, 3.8 Å apart.", "This is the lowest state found from six collinear starts. The list's distances and energies, per Mn, are from rougher runs with fewer k-points, on the structure relaxed from parallel spins. With the full k-points, and relaxed only where that promised a gain, this state lies 192 meV per Mn below parallel spins. Relaxing this order promised next to no gain, so its structure is the one to which the parallel start relaxed."]}}